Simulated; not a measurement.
{"fragment": "AlH2(N(CH3)3)", "formula": "AlC3H11N", "face": "Ni₂Al₃(10-11)", "about": "Part of a network of reactions for the thermal atomic layer deposition of Ni2Al3 on itself. The slab was cut from the crystal at rev-vdW-DF2's lattice (a = 4.023, c = 4.895 Å), and is 8.5 Å thick, with its lowest 56% of atoms held and Al outermost. In rev-vdW-DF2 it had the lowest surface energy of 27 endings of 9 low-index faces that aren't polar, each in its smallest cell, at chemical potentials midway between those of the film's equilibria with its two neighbouring solids. In rev-vdW-DF2's tests of this slab with Cl, CO and an adatom, a finer k-mesh than the energies' moved an energy of adsorption by up to 0.01 eV (0.9%), a wider cell (where the site was the same) by 0.01 eV (0.9%), and more held layers by 0.04 eV (2.9%), where the percentages are of those energies' mean size.", "method": "Plane-wave PAW DFT. rev-vdW-DF2 made the structures and vibrations, from starts that learned potentials proposed, and r²SCAN+rVV10, optB88-vdW and RPBE are single points on those structures. optB88-vdW is close kin to rev-vdW-DF2, so their agreement shows little, and RPBE has no dispersion, so it binds large fragments too weakly. A star marks what is adsorbed. Each fragment is alone in its cell on a clean face, where a film that grows is crowded and rough. Energies are electronic, with no zero-point energy unless they say so. The slab is Al60Ni30, with its lowest 50 atoms held, in a cell of 1.21 nm² by 27.5 Å, with a dipole correction. Its k-mesh is 2×2 shifted for structures and 3×3 for energies, which are extrapolated from a Gaussian smearing of 0.2 eV. Each energy had a search for lower electronic states. rev-vdW-DF2's also tested for a magnet, and the other methods have spin only where it found one. Free molecules and solids were relaxed in rev-vdW-DF2 too, in cells and meshes of their own, and each method has one cutoff for them and the slab. Atoms count as bonded within 1.22 times the sum of their covalent radii plus 0.1 Å, and hollows of different stacking aren't told apart. Wavenumbers are with the slab held still, so by the reduced mass the stretch of a bond to one of its atoms is too low, by up to about half where that atom is much the lighter.", "search": "The learned potential PET-MAD relaxed 112 starts, which were made by docking it at random sites. It then tried 96 changes to the lowest. Another learned potential relaxed 144 more starts. DFT relaxed 5 of the proposed structures.", "known_errors": ["Against 9 binding energies of H, O and small molecules on Ru, Rh and Ir, derived from measurements, the mean absolute error was 0.33 eV (29% of the mean size) in rev-vdW-DF2, 0.49 (43%) in r²SCAN+rVV10, 0.33 (29%) in optB88-vdW and 0.29 (25%) in RPBE. In rev-vdW-DF2, all of them were too strong. RPBE's error is mostly that of NH₃ and two alkanes, which it binds too weakly or not at all. In rev-vdW-DF2, 7 differences between them of over 0.2 eV (0.61 on average) were 25% off, and 100% had the right sign. So rev-vdW-DF2 missed our pass mark (0.2 eV and 25%, with differences under 50% off and 85% right in sign). Trends between faces are barely tested. No measured case had a halogen, a precursor or a large ligand, or was on Mo or a compound.", "In all 26 whole reactions that were checked against tabulated enthalpies (of metal halides, carbonyls and RuO₄), all four methods put the way from the gaseous precursor to the film too far uphill, by a mean 1.6 to 1.9 eV a molecule (47% to 57% of the mean size). Their spread doesn't show this error, and how it's shared among the steps is unknown.", "A random 75 early fragments were searched again, about three times as hard and from another seed. In rev-vdW-DF2 that found a state over 0.1 eV lower (3% of a mean formation energy) in 6 of them, by at most 0.8 eV. The larger ones among them had had about 50 to 65 starts on PET-MAD, where later ones have 112."], "first_starts_that_became_something_else_on_PET-MAD": {"AlH(N(CH3)3)* + H*": 16}, "formation_energy_eV": {"reaction": "Al(solid) + 3 CH4(g) + NH3(g) → AlH2(N(CH3)3)* + 2 H2(g)", "rev-vdW-DF2": 1.04, "r²SCAN+rVV10": 1.17, "optB88-vdW": 0.88, "RPBE": 2.46, "range": "1.58 eV, 114% of their mean size (0.29 eV without RPBE)", "signs": "agree"}, "in_rev-vdW-DF2": {"bonded": "Al to 4 Al and 1 Ni; H to 1 Al (×2)", "bonds_to_the_slab_Å": {"Al1–Al(s)": [2.54, 2.67, 2.67, 2.84], "Al1–Ni(s)": [2.82], "H15–Al(s)": [1.73], "H16–Al(s)": [1.72]}, "own_bonds_Å": {"Al1–N6": 2.1, "C2–N6": 1.49, "N6–C7": 1.49, "N6–C11": 1.49, "Al1–H15": 1.83, "Al1–H16": 1.82}, "bader_charge_e": -0.71, "bader_charges_e": {"Al1": 1.05, "C2": 0.29, "N6": -1.12, "C7": 0.28, "C11": 0.28}, "work_function_eV": {"clean": 3.87, "with_it": 2.69}, "d_band_centre_of_the_bonded_atoms_when_clean_eV": -2.25, "largest_move_of_a_slab_atom_Å": 0.18, "wavenumbers_cm-1": "43 53 64 124 151 192 226 247 287 298 307 347 413 416 493 574 606 799 976 979 1008 1034 1034 1081 1083 1210 1224 1226 1369 1386 1390 1393 1420 1429 1429 1432 1446 1452 1460 2919 2921 2926 3004 3005 3006 3037 3044 3046", "poses_and_their_eV_above_it_on_the_structures_mesh": [["Al to 4 Al and 1 Ni; H to 1 Al (×2)", 0.0], ["Al to 4 Al; H to 1 Al (×2)", 0.07]], "structure_Å": "Al1 0.00 0.00 1.66; C2 -1.78 -0.50 4.00; H3 -2.41 -1.08 3.32; H4 -1.93 -0.84 5.04; H5 -2.06 0.56 3.92; N6 -0.36 -0.67 3.62; C7 0.01 -2.10 3.80; H8 -0.14 -2.39 4.85; H9 1.06 -2.24 3.52; H10 -0.61 -2.71 3.13; C11 0.50 0.17 4.50; H12 0.22 1.23 4.37; H13 0.37 -0.12 5.55; H14 1.55 0.04 4.21; H15 1.50 -1.04 1.74; H16 -1.62 0.83 1.73; Ni(s) -0.09 -0.16 -1.15; Al(s) -1.18 -1.98 0.00; Al(s) -2.02 0.69 0.06; Al(s) 1.58 -1.45 0.07; Al(s) 1.04 1.73 0.12"}, "run_times": ["a search for a fragment's poses with the learned potential PET-MAD (106 atoms): 997 s on 16 vCPUs (Intel Xeon).", "relaxations with a learned potential, and not DFT (106 atoms): 33 s on one shared H100.", "rev-vdW-DF2 relaxation of a slab, 6 runs (90 to 106 atoms): 31 to 430 s each on 16 vCPUs (AMD EPYC, Intel Xeon).", "rev-vdW-DF2 single point on a slab, with a search for lower electronic states, 4 runs (90 to 106 atoms): 22 to 934 s each on 16 vCPUs (AMD EPYC, Intel Xeon).", "r²SCAN+rVV10 single point on a slab, with a search for lower electronic states, 2 runs (90 to 106 atoms): 209 to 336 s each on 16 vCPUs (Intel Xeon).", "optB88-vdW single point on a slab, with a search for lower electronic states, 2 runs (90 to 106 atoms): 52 to 123 s each on 16 vCPUs (AMD EPYC, Intel Xeon).", "RPBE single point on a slab, with a search for lower electronic states, 2 runs (90 to 106 atoms): 83 to 205 s each on 16 vCPUs (Intel Xeon).", "rev-vdW-DF2 force constants of an adsorbate by finite differences in the DFT code, 3 runs (106 atoms): 677 to 1,197 s each on 16 vCPUs (Intel Xeon)."]}